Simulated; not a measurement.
{"formula": "Na2CuV2O4F6·2H2O", "space_group": "P2_1/c", "property": "electric field gradients and quadrupole couplings", "method": {"name": "r²SCAN+U (U = 3 eV on Cu and 1 eV on V)", "program": "dft", "known_error": "In our tests on 74 crystals, none a known magnet or with a U, 83 quadrupole couplings lay typically 10% from the measured ones, but small ones can be far off, and in four salts with nearly degenerate d orbitals Fe's Mössbauer splittings were mostly 1.6 to 3 times too large."}, "notes": ["The gradients are for atoms at rest. Vzz is the tensor's principal value of largest size. A coupling is the size of eQVzz/h, for the isotope's tabulated quadrupole moment Q (Stone, IAEA, INDC(NDS)-0833, 2021). A site's number counts its element's sites in the structure's order.", "The gradients are those of the magnetic state, whose order, uneven filling of the orbitals or slight distortion can give a site a gradient or an asymmetry that the structure's symmetry forbids. Where it makes a site's atoms differ, the largest is given. An NQR line leaves out the hyperfine field of that order, which would split it.", "Our tests had no ²H. Where water or a CH₃, NH₃ or NH₄ group turns, a measured coupling is an average, and can be far smaller.", "The remaining notes are on the crystal's structure and ground state.", "In our tests on ten oxides and oxychlorides of divalent Cu, the gap in r²SCAN with a U missed measured ones by 0.4 eV on average, and was from 1.0 too narrow to 0.4 too wide.", "r²SCAN+U can choose the wrong magnetic order, or give one to a crystal that really has none."], "caution": "Some of these results are doubtful; see the notes after them.", "values": {"sites": {"Na": {"Vzz_1e21_V_per_m2": 0.56, "asymmetry": 0.73, "isotope": "23Na", "quadrupole_coupling_size_MHz": 1.42, "highest_NQR_line_MHz": 0.768}, "Cu": {"Vzz_1e21_V_per_m2": -21.2, "asymmetry": 0.5, "Vzz_axis": "at 88° to its shortest bond (to O)", "isotope": "63Cu", "quadrupole_coupling_size_MHz": 113, "highest_NQR_line_MHz": 58.8}, "V": {"Vzz_1e21_V_per_m2": -5.63, "asymmetry": 0.45, "isotope": "51V", "quadrupole_coupling_size_MHz": 7.08, "highest_NQR_line_MHz": 1.48}, "O1": {"Vzz_1e21_V_per_m2": -12.1, "asymmetry": 0.81, "isotope": "17O", "quadrupole_coupling_size_MHz": 7.47, "highest_NQR_line_MHz": 2.04}, "O2": {"Vzz_1e21_V_per_m2": 2.36, "asymmetry": 0.52, "isotope": "17O", "quadrupole_coupling_size_MHz": 1.46, "highest_NQR_line_MHz": 0.417}, "O3": {"Vzz_1e21_V_per_m2": -4.12, "asymmetry": 0.65, "isotope": "17O", "quadrupole_coupling_size_MHz": 2.55, "highest_NQR_line_MHz": 0.715}, "H1": {"Vzz_1e21_V_per_m2": 3.67, "asymmetry": 0.11, "isotope": "2H", "quadrupole_coupling_size_MHz": 0.253, "highest_NQR_line_MHz": 0.197}, "H2": {"Vzz_1e21_V_per_m2": 3.64, "asymmetry": 0.08, "isotope": "2H", "quadrupole_coupling_size_MHz": 0.252, "highest_NQR_line_MHz": 0.194}, "F1": {"Vzz_1e21_V_per_m2": 8.56, "asymmetry": 0.14}, "F2": {"Vzz_1e21_V_per_m2": 8.36, "asymmetry": 0.15}, "F3": {"Vzz_1e21_V_per_m2": 4.96, "asymmetry": 0.8}}}, "structure": {"cell": {"a": 8.124, "b": 5.26, "c": 10.22, "beta": 88.71}, "sites": [["Na", "4e", 0.4495, 0.0433, 0.8362], ["Cu", "2a", 0, 0, 0], ["V", "4e", 0.2887, 0.5489, 0.9948], ["O", "4e", 0.0416, 0.582, 0.692], ["O", "4e", 0.1388, 0.1351, 0.5343], ["O", "4e", 0.2034, 0.6725, 0.4513], ["H", "4e", -0.0124, 0.5688, 0.2568], ["H", "4e", 0.1595, 0.6052, 0.7047], ["F", "4e", 0.3301, 0.072, 0.3254], ["F", "4e", 0.3352, 0.6602, 0.1652], ["F", "4e", 0.4677, 0.2179, 0.5382]], "relaxed_in": "r²SCAN+U (U = 3 eV on Cu and 1 eV on V)", "starting_structure": "a calculated one from the Materials Project"}, "ground_state": {"method": "r²SCAN+U", "program": "dft", "energy_above_hull_meV_per_atom": 0, "magnetic_order": "ferromagnetic", "kind_of_order_is_decided_in_this_method": false}, "notes_on_the_results": {"notes": ["By Löwdin's projections, Cu's d orbitals hold 9.20 electrons, and dxy + dx²−y² − (dxz + dyz)/2 − dz² is −0.67, with z along the axis of Vzz. These counts move charge from anions to cations, so they compare only between sites with like neighbours, and to about 0.03 electron. A positive imbalance makes Vzz more positive, but uneven p orbitals, which aren't counted, often outweigh it.", "Where the asymmetry is near 1, Vzz's sign and axis say little.", "The remaining notes are on the crystal's structure and ground state.", "The magnetic order is undecided, since the lowest states are too close to rank with confidence.", "The electrons with a U may settle in several states, and this is the lowest that a search found in this cell."]}, "run_times": {"this_property": ["r²SCAN+U single point with electric field gradients (42 atoms, 96 k-points, spin-polarised): 91 s on 16 vCPUs (AMD EPYC).", "r²SCAN+U single point (42 atoms, 96 k-points, spin-polarised): 1.7 min on 16 vCPUs (AMD EPYC).", "Together these used 52 vCPU-minutes."]}}